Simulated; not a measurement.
{"formula": "BiInSe2", "space_group": "R3m", "property": "Seebeck coefficient against doping and temperature", "of": {"carriers": "electrons"}, "method": {"name": "Boltzmann equation at a constant relaxation time, on HSE06's bands with spin–orbit coupling, as our own script fitted them to its levels and r²SCAN's", "program": "The DFT code and BoltzTraP2 26.3.1", "known_error": "In our tests on 16 doped crystals with gaps under 1 eV in r²SCAN, it missed 66 measured coefficients by 20 μV/K in the median, and nine in ten by under 70."}, "notes": ["BoltzTraP2 interpolated the bands from 559 k-points that symmetry leaves distinct, and misses further points near the edges by about 2 meV.", "Each mass is that of one parabolic band with as many electrons and the same conductivity or Seebeck coefficient. Those are of the electrons alone, and count the undoped crystal's own among them.", "The values without an axis are for grains of all orientations side by side.", "While one sign of carrier conducts, the coefficient depends on how the relaxation time changes with energy, and not on its length. The second set of values has scattering in proportion to the density of states, which in doped crystals missed measurements by more, nearly always falling short, and sometimes had the wrong sign.", "Doping only moves the Fermi level in the static crystal's bands, which is crude at 10²¹ per cm³. Phonon drag and polarons are left out, and whether the crystal can be so doped or so heated isn't calculated.", "The remaining notes are on the crystal's structure and ground state.", "The ground state's two gaps alone don't show whether spin–orbit coupling has inverted the bands.", "Without spin–orbit coupling, the gap in r²SCAN+rVV10 of a compound of Pb, Bi or Po can be far wider than the real one, as it is in PbTe and Bi₂Te₃.", "With spin–orbit coupling a gap in r²SCAN+rVV10 is usually too narrow, unless the bands are inverted, so it needn't be nearer the real one than the gap without."], "caution": "Some of these results are doubtful; see the notes after them.", "structure": {"cell": {"a": 4.157, "c": 23.44}, "sites": [["Bi", "3a", 0, 0, 0], ["In", "3a", 0, 0, 0.1759], ["Se", "3a", 0, 0, 0.4023], ["Se", "3a", 0, 0, 0.5879]], "relaxed_in": "r²SCAN+rVV10", "starting_structure": "a calculated one from the Alexandria database"}, "values": {"net_doping_per_cm3": [1e+18, 1e+19, 1e+20, 1e+21], "seebeck_coefficient_microvolt_per_K": {"300 K": [-289, -116, -62, -35], "600 K": [-50, -194, -123, -68], "900 K": [22, -91, -177, -95]}, "seebeck_coefficient_with_scattering_by_density_of_states_microvolt_per_K": {"300 K": [-256, -76, 10, -4], "600 K": [-71, -122, -4, -1], "900 K": [-42, -75, -35, 1]}, "seebeck_coefficient_by_axis_microvolt_per_K": {"a": {"300 K": [-290, -117, -54, -34], "600 K": [-76, -193, -110, -67], "900 K": [-10, -109, -163, -94]}, "c": {"300 K": [-282, -111, -94, -35], "600 K": [41, -199, -167, -70], "900 K": [106, -38, -217, -99]}}, "conductivity_over_relaxation_time_1e18_per_ohm_m_s": {"300 K": [0.26, 2.2, 12, 75], "600 K": [0.72, 1.8, 11, 72], "900 K": [2.5, 2.7, 11, 67]}, "conductivity_over_relaxation_time_by_axis_1e18_per_ohm_m_s": {"a": {"300 K": [0.32, 2.7, 14, 73], "600 K": [0.84, 2.2, 13, 71], "900 K": [2.7, 3.1, 12, 67]}, "c": {"300 K": [0.14, 1.2, 7.1, 79], "600 K": [0.47, 1.0, 7.8, 75], "900 K": [2.0, 2.0, 8.0, 69]}}, "undoped_seebeck_coefficient_microvolt_per_K": {"300 K": -3, "600 K": 22, "900 K": 36}, "undoped_seebeck_coefficient_with_scattering_by_density_of_states_microvolt_per_K": {"300 K": 10, "600 K": -28, "900 K": -37}, "undoped_seebeck_coefficient_by_axis_microvolt_per_K": {"a": {"300 K": -17, "600 K": -9, "900 K": 4}, "c": {"300 K": 51, "600 K": 123, "900 K": 122}}, "undoped_conductivity_over_relaxation_time_1e18_per_ohm_m_s": {"300 K": 0.049, "600 K": 0.7, "900 K": 2.5}, "undoped_conductivity_over_relaxation_time_by_axis_1e18_per_ohm_m_s": {"a": {"300 K": 0.059, "600 K": 0.81, "900 K": 2.7}, "c": {"300 K": 0.03, "600 K": 0.49, "900 K": 2.0}}, "undoped_carriers_of_each_sign_per_cm3": {"300 K": 9.4e+16, "600 K": 1.9e+18, "900 K": 9.5e+18}, "fermi_level_above_the_conduction_band_bottom_eV": {"300 K": [-0.03, 0.05, 0.22, 0.5], "600 K": [-0.08, 0.01, 0.19, 0.48], "900 K": [-0.07, -0.03, 0.15, 0.45]}, "conductivity_mass_in_electron_masses": {"300 K": [0.11, 0.13, 0.24, 0.38], "600 K": [0.15, 0.17, 0.25, 0.39], "900 K": [0.21, 0.22, 0.27, 0.42]}, "seebeck_mass_in_electron_masses": {"300 K": [0.22, 0.2, 0.45, 1.2], "600 K": [0.25, 0.26, 0.5, 1.2], "900 K": [0.39, 0.4, 0.59, 1.1]}, "highest_power_factor_over_relaxation_time_1e10_W_per_m_K2_s": {"300 K": 9.5, "600 K": 33, "900 K": 62}, "doping_at_that_power_factor_per_cm3": {"300 K": 6e+20, "600 K": 8e+20, "900 K": 8e+20}, "seebeck_coefficient_at_that_power_factor_microvolt_per_K": {"300 K": -42, "600 K": -73, "900 K": -103}, "with_a_coefficient_of_at_least_100_microvolt_per_K": {"highest_power_factor_over_relaxation_time_1e10_W_per_m_K2_s": {"300 K": 3.2, "600 K": 28}, "doping_at_that_power_factor_per_cm3": {"300 K": 5e+18, "600 K": 3e+20}, "seebeck_coefficient_at_that_power_factor_microvolt_per_K": {"300 K": -168, "600 K": -101}}, "gap_of_these_bands_eV": 0.2}, "ground_state": {"method": "r²SCAN+rVV10", "program": "dft", "energy_above_hull_meV_per_atom": 115, "magnetic_order": "none"}, "notes_on_the_results": {"notes": ["The bands are r²SCAN's, corrected by a fit to HSE06's own levels at 58 k-points. Near the edges the fit misses a point that is left out of it by about 3 meV, on average.", "The bands have a gap of 0.20 eV, against a gap of 0.23 eV in r²SCAN with spin–orbit coupling.", "Within 0.3 eV of their bottom, the conduction bands have minima at a point near k = (0, 0.06, 0.08) (one valley, in one spin–orbit branch) and at a point near k = (0.46, 0, 0.99) (6 valleys, in one spin–orbit branch, 0.23 eV higher). Here k is in the reciprocal axes of the conventional cell. Valleys with a barrier of under 15 meV between them count as one. Where the coupling parts the spins, a valley that is named for a point may lie beside it.", "The undoped crystal's own electrons and holes change the coefficient by 10 μV/K or more up to 10¹⁹ per cm³ at 600 K and up to 10¹⁹ at 900 K, and the second set's often at heavier doping and lower temperature too. Those values, of which some even have their sign reversed, hang on the gap, and on giving electrons and holes the same relaxation time.", "The undoped values hang on the gap, and the coefficient above all on the assumption that electrons and holes have the same relaxation time. At 300, 600 and 900 K the two sets disagree even in its sign, so the bands alone don't settle it. At 300 K they hold only for a perfect crystal, since a real one's defects can outnumber so few carriers.", "The highest power factor is sought among the dopings of 10¹⁷ to 10²¹ per cm³ that give the coefficient the carriers' own sign, and leave the Fermi level within 0.5 eV of the gap. At 300 and 600 K its coefficient is under 100 μV/K in size, so the carriers' own conduction of heat would leave a poor thermoelectric.", "The remaining notes are on the crystal's structure and ground state.", "Another structure of this formula, one built by analogy with a form of TlBiSe₂, in space group R-3m, lies 26 meV per atom below the crystal."]}, "run_times": {"this_property": ["r²SCAN single point, 2 runs (4 atoms): 6 s (100 k-points) and 9 s (392 k-points) on 4 vCPUs (AMD EPYC).", "r²SCAN single point with band energies, 4 runs (4 atoms, 242 k-points): from 8 s (bands at 15 k-points) to 17 s (bands at 150 k-points) on 4 vCPUs (AMD EPYC), summing to 44 s.", "r²SCAN+SOC single point with band energies, 3 runs (4 atoms, 196 k-points): from 14 s (bands at 4 k-points) to 24 s (bands at 48 k-points) on 4 vCPUs (AMD EPYC), summing to 54 s.", "r²SCAN+SOC single point with band energies, 5 runs (4 atoms, 196 k-points): from 16 s (bands at 116 k-points) to 23 s (bands at 117 k-points) on 16 vCPUs (AMD EPYC), summing to 90 s.", "Gaussian-process model of a hybrid's correction to the bands, 3 runs: 2 s each on 4 vCPUs (AMD EPYC), summing to 6 s.", "HSE06+SOC single point with band energies, 2 runs (4 atoms, 50 k-points, light settings): 88 s (bands at 20 k-points) and 93 s (bands at 28 k-points) on 16 vCPUs (AMD EPYC).", "BoltzTraP2, band interpolation and Boltzmann transport (4 atoms, 6 bands, 559 irreducible k-points): 28 s on 4 vCPUs (AMD EPYC).", "BoltzTraP2, band interpolation and search for valleys (4 atoms, 6 bands, 559 irreducible k-points): 28 s on 4 vCPUs (AMD EPYC).", "Together these used 84 vCPU-minutes."]}}